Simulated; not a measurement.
{"step": "cyclo[C(CH2CH3)(SiCl3)CHCHCHCH]* → cyclo[C(CH2CH3)(SiCl2)CHCHCHCH]* + Cl*", "face": "NiSi₂(111)", "about": "Part of a network of reactions for the thermal atomic layer deposition of NiSi2 on itself. The slab was cut from the crystal at rev-vdW-DF2's lattice (a = 5.437 Å), and is 10.9 Å thick, with its lowest 50% of atoms held and Si outermost. In rev-vdW-DF2 it had the lowest surface energy of 18 endings of 9 low-index faces that aren't polar, each in its smallest cell, at chemical potentials midway between those of the film's equilibria with its two neighbouring solids. In rev-vdW-DF2's tests of this slab with Cl, CO and an adatom, a finer k-mesh than the energies' moved an energy of adsorption by up to 0.02 eV (2.5%), a wider cell (where the site was the same) by 0.009 eV (1.1%), and more held layers by 0.01 eV (1.2%), where the percentages are of those energies' mean size.", "method": "Plane-wave PAW DFT in our DFT code. rev-vdW-DF2 made the structures and vibrations, from starts that learned potentials proposed, and r²SCAN+rVV10, optB88-vdW and RPBE are single points on those structures. optB88-vdW is close kin to rev-vdW-DF2, so their agreement shows little, and RPBE has no dispersion, so it binds large fragments too weakly. A star marks what is adsorbed. Each fragment is alone in its cell on a clean face, where a film that grows is crowded and rough. Energies are electronic, with no zero-point energy unless they say so. The slab is Ni48Si96, with its lowest 72 atoms held, in a cell of 1.54 nm² by 30 Å, with a dipole correction. Its k-mesh is 2×2 shifted for structures and 2×2 shifted for energies, which are extrapolated from a Gaussian smearing of 0.2 eV. Each energy had a search for lower electronic states. rev-vdW-DF2's also tested for a magnet, and the other methods have spin only where it found one. Wavenumbers are with the slab held still, so by the reduced mass the stretch of a bond to one of its atoms is too low, by up to about half where that atom is much the lighter. Reactants and products are each at their lowest found, and apart, from runs that aren't among those timed here. For a metal complex that any cycle doses, a whole silane, H2, O2, O3 and N2O, that is only among the forms in which it lands from the gas. Free molecules and solids were relaxed in rev-vdW-DF2 too, in cells and meshes of their own, and each method has one cutoff for them and the slab. Atoms count as bonded within 1.22 times the sum of their covalent radii plus 0.1 Å, and hollows of different stacking aren't told apart.", "search": "The learned potential PET-MAD began 18 scans and 40 guesses with the bonds half made, and refined the lowest, which it also tried at 24 other places. Another learned potential climbed from 32 copies of the lowest tops. DFT tried 3 of the lowest paths, and a lower one may exist. Moves between sites and conformers are taken to be faster than the step. One calculator jumped between all these structures, which is the likely cause of any warning on its trajectory's energy.", "known_errors": ["Against 15 barriers of small molecules on Ru, Rh, Ir and NiAl, derived from measurements (three are those of functionals that match molecular beams, one of them RPBE), the mean absolute error was 0.41 eV (46% of the mean size) in rev-vdW-DF2, 0.50 (55%) in r²SCAN+rVV10, 0.35 (39%) in optB88-vdW and 0.16 (18%) in RPBE. On average rev-vdW-DF2 put the 7 from the gas 0.56 eV (77%) too low, the 5 splittings on the surface 0.29 eV (31%) too low and the 3 recombinations 0.28 eV (22%) too high. In rev-vdW-DF2, 29 differences between them of over 0.2 eV (0.87 on average) were 58% off, and 86% had the right sign. So rev-vdW-DF2 missed our pass mark (0.2 eV and 25%, with differences under 50% off and 85% right in sign). RPBE met it. Trends between faces are barely tested. No measured case had a halogen, a precursor or a large ligand, or was on Mo or a silicide.", "A random 162 steps were searched again on PET-MAD alone, about three times as hard and from another seed. In rev-vdW-DF2 its top was over 0.1 eV lower (about 14% of a typical barrier) in 24, and that much higher in 11. Only 10 of the lower ones were converged saddles that lead to the products, and those were at most 0.5 eV lower.", "As a test of the program alone, VASP made r²SCAN+rVV10 single points on the same structures for 1099 steps of smaller fragments without spin. Its barriers differed from our DFT code's by a mean 0.004 eV (0.6% of their mean size), and by at most 0.03."], "outcome": "The top is a saddle that was converged on DFT's forces, with a negative curvature along its mode. DFT relaxations from its two sides gave the structures before and after it. Those could stop at 0.05 eV/Å, so either may be a shelf and no true minimum.", "top_above_the_reactants_eV": {"rev-vdW-DF2": 1.29, "r²SCAN+rVV10": 1.43, "optB88-vdW": 1.28, "RPBE": 1.43, "range": "0.15 eV, 11% of their mean size (0.15 eV without RPBE)"}, "top_above_the_free_molecule_eV": {"rev-vdW-DF2": 0.35, "r²SCAN+rVV10": 0.36, "optB88-vdW": 0.22, "RPBE": 1.83, "range": "1.61 eV, 233% of their mean size (0.14 eV without RPBE)", "signs": "agree"}, "reaction_energy_eV": {"rev-vdW-DF2": -0.91, "r²SCAN+rVV10": -1.05, "optB88-vdW": -0.89, "RPBE": -0.56, "range": "0.49 eV, 57% of their mean size (0.16 eV without RPBE)", "signs": "agree"}, "rates": {"about": "By transition-state theory, at kT/h over the highest in free energy of the top and the two sides, with no tunnelling, diffusion or count of equivalent paths. Where two fragments meet, a constant is per site, and is to be multiplied by both coverages. The adsorbate's atoms vibrate harmonically on a rigid slab, with imaginary modes and those under 50 cm⁻¹ raised to that, which understates the entropy of what is loosely bound.", "°C": [200, 300, 400], "forward": {"rev-vdW-DF2_zero_point_change_to_the_top_eV": -0.06, "rev-vdW-DF2_prefactor_over_the_top_at_300_°C_per_s": "1.9e+13", "log10_rate_constant_per_s": {"rev-vdW-DF2": [0.1, 2.5, 4.1], "r²SCAN+rVV10": [-1.3, 1.3, 3.1], "optB88-vdW": [0.3, 2.6, 4.2], "RPBE": [-1.3, 1.3, 3.1], "range": [1.6, 1.3, 1.1], "range_without_RPBE": [1.6, 1.3, 1.1]}}, "backward": {"rev-vdW-DF2_zero_point_change_to_the_top_eV": -0.06, "rev-vdW-DF2_prefactor_over_the_top_at_300_°C_per_s": "5.5e+13", "log10_rate_constant_per_s": {"rev-vdW-DF2": [-9.2, -5.2, -2.3], "r²SCAN+rVV10": [-12.1, -7.6, -4.3], "optB88-vdW": [-8.8, -4.8, -2.0], "RPBE": [-6.8, -3.2, -0.6], "range": [5.3, 4.4, 3.7], "range_without_RPBE": [3.3, 2.8, 2.3]}}, "from_the_gas": {"about": "Of an ideal gas that is trapped at every collision, and then either leaves or takes this step, on 15 sites a nm².", "collisions_per_site_and_s_at_10_Pa": [5400.0, 4900.0, 4500.0], "log10_chance_per_collision": {"rev-vdW-DF2": [-9.6, -8.9, -8.3], "r²SCAN+rVV10": [-9.7, -8.9, -8.4], "optB88-vdW": [-8.1, -7.7, -7.3], "RPBE": [-25.3, -21.8, -19.3], "range": [17.2, 14.1, 12.0], "range_without_RPBE": [1.6, 1.2, 1.1]}}}, "in_rev-vdW-DF2": {"apart": {"cyclo[C(CH2CH3)(SiCl3)CHCHCHCH]*": "C to 1 Si (×2)", "cyclo[C(CH2CH3)(SiCl2)CHCHCHCH]*": "Si to 1 Si; C to 1 Si (×2)", "Cl*": "Cl to 1 Si"}, "along_the_path": {"before": {"eV_against_the_top_on_the_structures_mesh": -1.26, "parting_Si9–Cl12_Å": 2.06, "bonded": "C to 1 Si (×2)"}, "top": {"eV_against_the_top_on_the_structures_mesh": 0.0, "parting_Si9–Cl12_Å": 2.85, "bonded": "Cl to 1 Si; C to 1 Si (×2)"}, "after": {"eV_against_the_top_on_the_structures_mesh": -0.21, "parting_Si9–Cl12_Å": 4.5, "bonded": "Cl to 1 Si; C to 1 Si (×2)"}}, "at_the_top": {"bonds_to_the_slab_Å": {"Cl12–Si(s)": [2.26], "C17–Si(s)": [2.0], "C19–Si(s)": [1.97]}, "own_bonds_Å": {"C1–C5": 1.53, "C5–C8": 1.53, "C8–Si9": 1.99, "Si9–Cl10": 2.08, "Si9–Cl11": 2.09, "C8–C13": 1.49, "C13–C15": 1.35, "C15–C17": 1.49, "C8–C19": 1.55, "C17–C19": 1.58}, "bader_charge_e": -1.59, "bader_charges_e": {"C1": 0.03, "C5": 0.03, "C8": -0.5, "Si9": 2.02, "Cl10": -0.72, "Cl11": -0.72, "Cl12": -0.67, "C13": -0.05, "C15": -0.03, "C17": -0.54, "C19": -0.58}, "work_function_eV": {"clean": 4.74, "with_it": 4.8}, "moment_of_the_cell_μB": 0.64, "largest_move_of_a_slab_atom_Å": 0.31, "wavenumbers_cm-1": "106i 25 44 52 54 76 82 93 106 133 142 156 186 195 206 221 266 301 328 381 439 488 515 568 616 684 737 759 786 814 850 917 950 985 1011 1043 1066 1079 1097 1120 1151 1182 1210 1269 1309 1332 1370 1420 1446 1449 1534 2829 2883 2889 2928 2948 3011 3017 3085 3107", "structure_Å": "C1 0.00 0.00 4.06; H2 -0.62 0.86 3.77; H3 0.77 0.36 4.76; H4 -0.65 -0.70 4.61; C5 0.61 -0.63 2.82; H6 -0.20 -0.86 2.10; H7 1.27 0.10 2.32; C8 1.39 -1.95 3.00; Si9 2.97 -1.61 4.15; Cl10 4.28 -3.23 4.03; Cl11 2.52 -1.43 6.18; Cl12 4.44 0.03 2.33; C13 0.62 -3.09 3.58; H14 -0.03 -2.98 4.45; C15 0.84 -4.25 2.92; H16 0.38 -5.20 3.19; C17 1.80 -4.10 1.80; H18 2.77 -4.57 2.09; C19 2.01 -2.54 1.70; H20 3.10 -2.34 1.66; Si(s) 4.79 0.37 0.13; Si(s) 1.52 -5.13 0.10; Si(s) 1.55 -1.65 0.01"}}, "notes": ["cyclo[C(CH2CH3)(SiCl3)CHCHCHCH]* is taken as it lands from the gas, with no full bond from its Si to the slab. A form with one may be much lower, and may be the one in which it lands on another face.", "Whatever has over nine atoms other than H is in a wider cell than the rest. Each energy is taken against its own cell's clean slab.", "In RPBE the reactant lies above the free molecule at this structure, so that method's rates here mean little."], "run_times": ["a search for a fragment's poses with the learned potential PET-MAD (164 atoms): 2,012 s on 16 vCPUs (Intel Xeon).", "a search for a step's saddles with the learned potential PET-MAD (164 atoms): 1,392 s on 16 vCPUs (AMD EPYC).", "rev-vdW-DF2 search for a saddle and its ends in our DFT code, with the learned potential PET-MAD choosing the steps (164 atoms): 4,082 s on 16 vCPUs (Intel Xeon).", "rev-vdW-DF2 relaxation of a slab in our DFT code (144 atoms): 56 s on 16 vCPUs (AMD EPYC).", "rev-vdW-DF2 single point on a slab in our DFT code, with a search for lower electronic states, 3 runs (144 to 164 atoms): 43 to 1,666 s each on 16 vCPUs (AMD EPYC, Intel Xeon).", "r²SCAN+rVV10 single point on a slab in our DFT code, with a search for lower electronic states, 2 runs (144 to 164 atoms): 229 to 659 s each on 16 vCPUs (AMD EPYC).", "optB88-vdW single point on a slab in our DFT code, with a search for lower electronic states, 2 runs (144 to 164 atoms): 49 to 608 s each on 16 vCPUs (AMD EPYC, Intel Xeon).", "RPBE single point on a slab in our DFT code, with a search for lower electronic states, 2 runs (144 to 164 atoms): 35 to 732 s each on 16 vCPUs (AMD EPYC, Intel Xeon).", "searches for saddles and their ends with a learned potential, and not DFT (164 atoms): 22 s on one shared H100.", "rev-vdW-DF2 force constants of an adsorbate by finite differences in our DFT code, 4 runs (164 atoms): 919 to 1,322 s each on 16 vCPUs (AMD EPYC)."]}